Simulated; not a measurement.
{"material": "amorphous SiO₂/largely crystalline HfO₂ with an oxide layer of 75% Gd and 25% Dy", "family": "dipole layers between amorphous silica and largely crystalline hafnia", "design": {"dopant": "Dy", "codopant": "Gd", "share": 75}, "added_cations_1e14_per_cm2": {"Dy": 1.81, "Gd": 5.44}, "method": "Learned potentials made this structure. NEP89 quenched the two films, and PET-MAD relaxed them, and then, with every mass set to 25 u, melted the middle of the stack at 5000 K, held it at 3200 K for 4.5 ps, cooled it to 1400 K in 9 ps and then to 100 K, and relaxed it. r²SCAN in VASP at 420 eV (PAW, Γ point, dipole correction) then relaxed it for up to 12 steps, towards 0.12 eV/Å. Atoms tagged 0 stayed where the potentials put them, and those tagged 2 moved as one body. A threshold shift is the vacuum step of a blank, which is the same stack with a layer of HfO₂, less this stack's. The learned potential is poor for open 4f shells, so it melted Y in place of Dy, and only the DFT relaxation tells the two apart. There Dy is trivalent, with its 4f electrons held in the core, so their levels are left out of the gap. The learned potential is poor for open 4f shells, so it melted Y in place of Gd, and only the DFT relaxation tells the two apart. There Gd is trivalent, with its 4f electrons held in the core, so their levels are left out of the gap. Our DFT code has no PAW file of Eu, Gd or Yb with 4f in the core, so VASP calculated these cells. The undoped ones are our DFT code's.", "check_against_measurements": "This method missed its check: for six elements, differences between mean shifts were 0.32 V off, where 0.25 was allowed and predicting no change gives 0.44. That supports a large change's direction, and not its size. The other quantities are unchecked. Measured with Dy alone, in other stacks: about −0.25 V from a 1 nm cap, of which an unknown share reached the interface (Van Elshocht et al., Journal of Vacuum Science and Technology B 27, 209, 2009). Measured with Gd alone, in other stacks: about −0.35 V from a cap of unknown dose, though +0.11 V without the gate's silicon overlayer (Caraveo-Frescas et al., Applied Physics Letters, 2012).", "limits": "There is no silicon channel, gate metal or fixed charge, and the layer was put at the interface by hand. The potentials have no explicit long-range electrostatics. PET-MAD's energies favour large dipoles more than r²SCAN's do, so it probably exaggerates differences between layers. The slab's free faces can set its gap. The melt's height is fixed by an assumed volume for each oxide, which the added thickness mostly repeats.", "note": "This is one small glass. Its step scatters from glass to glass by 0.6 to 1.2 V, depending on the layer, so only the mean of many is a prediction. A state's shares are of its weight inside VASP's PAW spheres, and another division would give other shares.", "caution": "Some of these results are doubtful; see the notes after them.", "zero_of_the_shifts": "The blank only adds HfO₂ to HfO₂, which should shift nothing, yet its vacuum step lies 0.26 ± 0.05 V from that of the stack with no layer, for an unknown cause. So the zero of these shifts is unsure by about that much, and those from the blank were mostly more negative than the measured ones.", "threshold_shift_of_all_cells_V": {"mean": -0.475, "standard_error": 0.069, "cells": 128, "mean_from_the_stack_with_no_layer": -0.21}, "r2SCAN": {"vacuum_step_hafnia_less_silica_eV": -0.721, "slab_gap_eV": 4.25, "highest_filled_state_shares": {"O": 0.87, "Si": 0.0, "Hf": 0.03, "Gd": 0.08, "Dy": 0.01}, "lowest_empty_state_shares": {"O": 0.14, "Si": 0.0, "Hf": 0.85, "Gd": 0.0, "Dy": 0.0}, "threshold_shift_V": -0.905, "largest_force_left_eV_per_angstrom": 0.1, "dopants": {"Dy": {"effective_coordination_number": 5.43, "oxygen_bond_angstrom": 2.274, "share_of_its_oxygens_on_Si": 0.25, "share_of_its_oxygens_on_Hf": 0.75}, "Gd": {"effective_coordination_number": 5.44, "oxygen_bond_angstrom": 2.277, "share_of_its_oxygens_on_Si": 0.37, "share_of_its_oxygens_on_Hf": 0.67}}, "Si_O_Si_bridges": 44, "oxygens_on_one_Si": 8, "O_O_bonds": 0}, "structure_from_the_learned_potentials": {"cell_angstrom": [10.5, 10.5, 30.0], "elements": "O Si O O O O O O O O O O O Si Si Si O O Si Si O O O O Si Si O Si Si O Si O Si O O O O Si O Si Si O O O Si O O O O O Si O O O O O O O Si O Si O Si O O Si Si Si Si O O O O Hf O O O Hf O O O Hf O O Hf O O Hf Hf O O Hf O O O O Hf O O O O Hf Hf O Hf O Hf Hf O Hf O O O Hf O O Hf O O Hf O O O Hf Hf O Hf O O O O Hf Hf O O Hf O O O O O Hf O O Gd O Gd Dy O O O O O Gd Gd O O O O Gd Dy O Gd O", "tags": "10011000111011110011001000001110011011000111110101101001111000011100110012112122211122112221111112212122222121121222112122112111221221122111222111111111111111111111", "positions_angstrom": [[5.501, 9.566, 13.524], [8.002, 7.991, 6.367], [7.133, 3.147, 7.738], [8.083, 6.394, 9.664], [1.988, 6.357, 13.359], [8.863, 3.274, 5.83], [6.727, 7.056, 5.98], [1.797, 2.548, 8.817], [10.317, 7.572, 12.519], [5.482, 6.089, 13.032], [3.255, 7.907, 10.238], [3.029, 1.208, 6.903], [9.382, 10.168, 12.486], [5.223, 0.087, 12.334], [9.684, 3.563, 11.97], [2.235, 6.067, 14.982], [7.755, 9.486, 5.705], [6.931, 1.698, 5.481], [5.123, 5.143, 11.83], [2.525, 0.855, 13.538], [6.109, 5.636, 8.113], [7.339, 0.576, 7.841], [10.316, 3.535, 10.486], [2.779, 5.827, 8.719], [5.842, 5.8, 6.526], [6.678, 1.872, 8.608], [9.803, 2.257, 8.286], [6.895, 0.259, 6.283], [4.52, 8.825, 9.772], [2.75, 4.532, 15.118], [0.735, 6.266, 12.37], [10.271, 7.116, 8.498], [10.006, 3.238, 6.967], [1.415, 0.145, 12.609], [5.407, 3.493, 12.167], [5.298, 10.439, 6.285], [6.143, 5.248, 10.604], [6.727, 2.616, 11.664], [10.113, 4.796, 7.413], [2.876, 5.554, 7.119], [8.895, 7.682, 9.156], [6.997, 2.288, 10.111], [8.048, 3.488, 12.14], [4.947, 9.887, 10.911], [9.084, 8.558, 12.149], [10.316, 4.886, 12.701], [8.03, 8.326, 7.952], [3.655, 5.368, 11.183], [1.516, 6.285, 6.534], [2.817, 10.444, 14.846], [0.031, 0.735, 12.054], [4.183, 9.732, 8.45], [7.915, 8.172, 13.176], [0.881, 2.665, 6.318], [4.234, 6.1, 6.395], [9.012, 8.602, 10.493], [3.945, 1.022, 12.715], [2.206, 2.389, 13.828], [2.761, 6.346, 10.24], [3.01, 3.944, 6.925], [10.464, 6.344, 7.074], [6.355, 4.455, 5.711], [4.367, 0.51, 7.488], [1.266, 6.221, 10.845], [0.202, 0.986, 10.452], [6.488, 6.321, 9.49], [2.219, 2.569, 7.237], [7.271, 3.165, 6.125], [0.33, 2.317, 9.526], [5.744, 7.763, 9.596], [9.401, 7.14, 6.068], [5.075, 1.674, 8.391], [9.469, 1.81, 18.592], [9.204, 10.096, 24.091], [6.508, 2.844, 17.424], [5.461, 4.758, 19.16], [5.704, 8.633, 22.698], [9.07, 6.012, 20.362], [2.204, 0.856, 22.511], [2.205, 3.381, 22.699], [7.455, 0.89, 24.467], [7.294, 2.98, 15.684], [0.85, 1.46, 15.979], [5.194, 1.947, 19.701], [7.453, 7.514, 22.987], [3.953, 6.14, 24.459], [2.602, 4.356, 19.381], [2.48, 0.697, 16.925], [2.205, 10.098, 24.092], [3.956, 8.948, 24.519], [9.202, 0.85, 22.508], [5.99, 0.376, 20.414], [7.537, 1.827, 20.922], [3.636, 9.542, 17.36], [8.722, 1.495, 15.439], [0.323, 4.848, 20.289], [9.786, 0.704, 16.935], [3.955, 0.89, 24.462], [2.205, 8.631, 22.7], [7.539, 7.409, 20.844], [5.705, 6.107, 22.506], [2.046, 5.976, 20.404], [3.954, 2.265, 22.992], [9.204, 3.376, 22.703], [5.704, 4.85, 24.088], [7.451, 3.7, 24.518], [3.953, 7.516, 22.989], [0.839, 3.198, 19.118], [7.453, 8.948, 24.514], [7.451, 8.422, 17.573], [4.393, 9.732, 20.205], [0.456, 3.697, 24.518], [5.816, 7.587, 18.685], [5.705, 10.099, 24.091], [9.206, 8.627, 22.7], [0.452, 6.138, 24.468], [9.29, 0.814, 20.396], [3.973, 6.964, 20.728], [9.208, 6.1, 22.507], [4.004, 8.372, 18.935], [2.199, 6.104, 22.509], [3.955, 3.7, 24.517], [0.811, 9.933, 17.644], [0.429, 8.532, 19.044], [0.454, 7.511, 22.993], [7.719, 6.882, 16.322], [5.932, 6.188, 20.392], [2.257, 1.844, 18.559], [0.455, 8.947, 24.519], [7.454, 6.141, 24.459], [7.445, 4.884, 20.93], [2.204, 4.848, 24.091], [7.453, 2.263, 22.993], [0.412, 7.268, 20.824], [6.156, 1.643, 14.749], [0.455, 2.262, 22.992], [5.704, 3.382, 22.697], [10.495, 9.818, 20.367], [0.386, 3.873, 17.299], [0.231, 2.167, 20.834], [5.707, 0.856, 22.51], [9.204, 4.848, 24.091], [0.452, 0.888, 24.463], [6.236, 9.19, 16.192], [7.238, 3.391, 19.35], [8.668, 4.904, 18.715], [4.345, 3.042, 14.466], [0.688, 3.514, 15.135], [3.274, 7.104, 15.579], [3.771, 2.118, 16.381], [2.15, 7.424, 18.896], [6.534, 1.091, 12.223], [7.551, 10.145, 19.342], [9.544, 5.7, 16.922], [7.42, 10.263, 14.63], [6.03, 4.377, 14.998], [9.314, 7.482, 18.543], [10.172, 2.196, 12.74], [8.756, 9.567, 16.509], [7.263, 6.044, 14.346], [4.192, 3.184, 18.263], [8.776, 4.436, 15.223], [4.296, 8.883, 15.28], [0.727, 6.012, 15.576]]}, "structure_after_r2SCAN": {"cell_angstrom": [10.5, 10.5, 30.0], "elements": "O Si O O O O O O O O O O O Si Si Si O O Si Si O O O O Si Si O Si Si O Si O Si O O O O Si O Si Si O O O Si O O O O O Si O O O O O O O Si O Si O Si O O Si Si Si Si O O O O Hf O O O Hf O O O Hf O O Hf O O Hf Hf O O Hf O O O O Hf O O O O Hf Hf O Hf O Hf Hf O Hf O O O Hf O O Hf O O Hf O O O Hf Hf O Hf O O O O Hf Hf O O Hf O O O O O Hf O O Gd O Gd Dy O O O O O Gd Gd O O O O Gd Dy O Gd O", "tags": "10011000111011110011001000001110011011000111110101101001111000011100110012112122211122112221111112212122222121121222112122112111221221122111222111111111111111111111", "positions_angstrom": [[5.576, 9.518, 13.57], [8.002, 7.991, 6.367], [7.133, 3.147, 7.738], [8.084, 6.39, 9.644], [2.042, 6.244, 13.38], [8.863, 3.274, 5.83], [6.727, 7.056, 5.98], [1.797, 2.548, 8.817], [10.402, 7.554, 12.537], [5.525, 6.035, 13.051], [3.257, 7.894, 10.229], [3.029, 1.208, 6.903], [9.453, 10.134, 12.489], [5.27, 0.031, 12.378], [9.712, 3.526, 11.991], [2.309, 5.999, 15.012], [7.755, 9.486, 5.705], [6.931, 1.698, 5.481], [5.157, 5.109, 11.837], [2.564, 0.79, 13.603], [6.109, 5.636, 8.113], [7.339, 0.576, 7.841], [10.325, 3.502, 10.497], [2.779, 5.827, 8.719], [5.842, 5.8, 6.526], [6.678, 1.872, 8.608], [9.803, 2.257, 8.286], [6.895, 0.259, 6.283], [4.52, 8.821, 9.779], [2.795, 4.461, 15.187], [0.78, 6.216, 12.397], [10.271, 7.116, 8.498], [10.006, 3.238, 6.967], [1.48, 0.101, 12.616], [5.433, 3.454, 12.152], [5.298, 10.439, 6.285], [6.176, 5.229, 10.608], [6.75, 2.574, 11.673], [10.113, 4.796, 7.413], [2.876, 5.554, 7.119], [8.895, 7.682, 9.156], [7.007, 2.263, 10.111], [8.081, 3.422, 12.157], [4.948, 9.855, 10.945], [9.154, 8.524, 12.164], [10.317, 4.865, 12.705], [8.03, 8.326, 7.952], [3.7, 5.35, 11.168], [1.516, 6.285, 6.534], [2.841, 10.386, 14.921], [0.102, 0.701, 12.054], [4.183, 9.732, 8.45], [7.99, 8.14, 13.192], [0.881, 2.665, 6.318], [4.234, 6.1, 6.395], [9.046, 8.567, 10.51], [3.998, 0.96, 12.8], [2.222, 2.318, 13.89], [2.782, 6.324, 10.248], [3.01, 3.944, 6.925], [10.464, 6.344, 7.074], [6.355, 4.455, 5.711], [4.367, 0.51, 7.488], [1.299, 6.172, 10.866], [0.251, 0.958, 10.447], [6.489, 6.312, 9.496], [2.219, 2.569, 7.237], [7.271, 3.165, 6.125], [0.338, 2.299, 9.526], [5.744, 7.756, 9.594], [9.401, 7.14, 6.068], [5.075, 1.674, 8.391], [9.598, 1.802, 18.688], [9.398, 10.042, 24.173], [6.591, 2.93, 17.442], [5.595, 4.733, 19.294], [5.898, 8.579, 22.78], [9.25, 5.976, 20.461], [2.398, 0.802, 22.593], [2.399, 3.327, 22.782], [7.649, 0.836, 24.549], [7.388, 2.97, 15.71], [0.948, 1.416, 16.094], [5.348, 1.906, 19.749], [7.647, 7.46, 23.07], [4.146, 6.086, 24.541], [2.728, 4.384, 19.397], [2.573, 0.674, 17.034], [2.399, 10.044, 24.174], [4.149, 8.894, 24.601], [9.396, 0.796, 22.59], [6.148, 0.351, 20.479], [7.706, 1.747, 21.002], [3.727, 9.521, 17.488], [8.842, 1.511, 15.558], [0.516, 4.828, 20.433], [9.886, 0.68, 17.042], [4.148, 0.836, 24.545], [2.398, 8.577, 22.782], [7.722, 7.372, 20.935], [5.899, 6.053, 22.588], [2.218, 5.964, 20.49], [4.148, 2.211, 23.074], [9.398, 3.322, 22.785], [5.898, 4.796, 24.17], [7.645, 3.646, 24.6], [4.147, 7.462, 23.071], [0.964, 3.236, 19.178], [7.647, 8.894, 24.596], [7.551, 8.46, 17.665], [4.547, 9.713, 20.33], [0.65, 3.643, 24.6], [5.944, 7.573, 18.783], [5.899, 10.045, 24.173], [9.4, 8.573, 22.782], [0.646, 6.084, 24.55], [9.503, 0.844, 20.505], [4.146, 6.948, 20.826], [9.402, 6.046, 22.589], [4.148, 8.363, 19.065], [2.392, 6.05, 22.591], [4.149, 3.646, 24.599], [0.901, 9.922, 17.771], [0.557, 8.498, 19.151], [0.648, 7.457, 23.075], [7.769, 6.89, 16.405], [6.099, 6.176, 20.483], [2.365, 1.863, 18.622], [0.649, 8.893, 24.601], [7.648, 6.087, 24.541], [7.621, 4.87, 20.99], [2.398, 4.794, 24.173], [7.647, 2.209, 23.075], [0.586, 7.242, 20.911], [6.286, 1.614, 14.775], [0.649, 2.208, 23.074], [5.898, 3.328, 22.779], [10.566, 9.764, 20.458], [0.521, 3.851, 17.347], [0.43, 2.142, 20.906], [5.901, 0.802, 22.592], [9.398, 4.794, 24.173], [0.646, 0.834, 24.545], [6.333, 9.228, 16.302], [7.406, 3.345, 19.41], [8.948, 4.82, 18.839], [4.41, 2.979, 14.516], [0.744, 3.444, 15.216], [3.37, 7.024, 15.594], [3.892, 2.049, 16.459], [2.304, 7.43, 19.012], [6.562, 1.049, 12.224], [7.611, 10.093, 19.304], [9.634, 5.716, 16.977], [7.541, 10.234, 14.699], [6.113, 4.336, 15.005], [9.443, 7.471, 18.631], [10.227, 2.156, 12.737], [8.875, 9.546, 16.572], [7.342, 6.042, 14.395], [4.323, 3.171, 18.336], [8.853, 4.419, 15.262], [4.376, 8.849, 15.381], [0.804, 6.006, 15.601]]}, "notes_on_the_results": {"known_limit": "Where our DFT code holds a lanthanide's 4f shell in the core, it uses pslibrary's PAW files with an added f projector. That projector was set by agreement with VASP, so a repeat in VASP isn't wholly independent. "}, "run_times": ["melt and quench of 2 cells with the learned potential PET-MAD, 64 runs (164 atoms): 1,963 to 4,196 s each on 4 vCPUs (AMD EPYC, Intel Xeon).", "r²SCAN relaxation in VASP, 128 runs (164 atoms): 984 to 3,728 s each on 16 vCPUs (AMD EPYC, Intel Xeon).", "HSE06 single point in VASP, 4 runs (164 atoms): 1,331 to 1,927 s each on 16 vCPUs (AMD EPYC, Intel Xeon)."]}